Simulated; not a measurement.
{"formula": "Pb2SiO4", "space_group": "P-1", "property": "Seebeck coefficient against doping and temperature", "of": {"carriers": "holes"}, "method": {"name": "Boltzmann equation at a constant relaxation time, on r²SCAN's bands with spin–orbit coupling", "program": "The DFT code and BoltzTraP2 26.3.1", "known_error": "In our only tests with gaps over 1 eV in r²SCAN, on three oxides and TiCoSb, whose gaps reach 2.2 eV, it fell short of all 14 measured coefficients, typically by a third. Our checks add no k-points between the lines that a note describes, so a value can occasionally be off by several times what they show, above all where many bands cross near an edge, as in a supercell."}, "notes": ["Each mass is that of one parabolic band with as many holes and the same conductivity or Seebeck coefficient.", "The values without an axis are for grains of all orientations side by side. In so low a symmetry the axes are the conductivity's principal ones, which are found anew at each doping and temperature.", "While one sign of carrier conducts, the coefficient depends on how the relaxation time changes with energy, and not on its length. The second set of values has scattering in proportion to the density of states, which in doped crystals missed measurements by more, nearly always falling short, and sometimes had the wrong sign.", "The highest power factor is sought among the dopings of 10¹⁷ to 10²¹ per cm³ that give the coefficient the carriers' own sign, and leave the Fermi level within 0.5 eV of the gap.", "Doping only moves the Fermi level in the static crystal's bands, which is crude at 10²¹ per cm³. Phonon drag and polarons are left out, and whether the crystal can be so doped or so heated isn't calculated.", "The remaining notes are on the crystal's structure and ground state.", "The gap in r²SCAN is typically 20 to 30% too narrow, by our tests.", "With spin–orbit coupling a gap in r²SCAN is usually too narrow, so it needn't be nearer the real one than the gap without."], "structure": {"cell": {"a": 7.189, "b": 7.227, "c": 9.975, "alpha": 88.61, "beta": 77.73, "gamma": 63.57}, "sites": [["Pb", "2i", 0.1536, 0.2644, 0.1899], ["Pb", "2i", 0.2352, 0.0058, 0.5365], ["Pb", "2i", 0.2572, 0.4954, 0.4831], ["Pb", "2i", 0.3166, 0.2055, 0.8144], ["Si", "2i", 0.2237, 0.7414, 0.1566], ["Si", "2i", 0.3479, 0.6879, 0.8356], ["O", "2i", 0.0145, 0.7272, 0.2443], ["O", "2i", 0.0999, 0.3121, 0.4149], ["O", "2i", 0.2114, 0.773, 0.9943], ["O", "2i", 0.2122, 0.6222, 0.7526], ["O", "2i", 0.2636, 0.9198, 0.2225], ["O", "2i", 0.3992, 0.1911, 0.5872], ["O", "2i", 0.4152, 0.8559, 0.7582], ["O", "2i", 0.432, 0.5187, 0.1575]], "relaxed_in": "r²SCAN", "starting_structure": "a calculated one from the Materials Cloud three-dimensional crystals database, as copied in the data set Massive Atomic Diversity"}, "values": {"net_doping_per_cm3": [1e+18, 1e+19, 1e+20, 1e+21], "seebeck_coefficient_microvolt_per_K": {"300 K": [583, 385, 195, 61], "600 K": [668, 470, 274, 93], "900 K": [708, 510, 312, 119]}, "seebeck_coefficient_with_scattering_by_density_of_states_microvolt_per_K": {"300 K": [535, 338, 146, 1], "600 K": [611, 412, 216, 43], "900 K": [658, 460, 263, 78]}, "seebeck_coefficient_by_axis_microvolt_per_K": {"best conducting": {"300 K": [576, 379, 190, 61], "600 K": [664, 466, 271, 88], "900 K": [701, 503, 305, 108]}, "second": {"300 K": [590, 392, 197, 74], "600 K": [682, 484, 288, 102], "900 K": [720, 522, 324, 129]}, "third": {"300 K": [596, 399, 209, 44], "600 K": [665, 467, 270, 95], "900 K": [714, 516, 319, 138]}}, "conductivity_over_relaxation_time_1e18_per_ohm_m_s": {"300 K": [0.016, 0.16, 1.6, 11], "600 K": [0.013, 0.13, 1.2, 9.0], "900 K": [0.0095, 0.094, 0.92, 7.1]}, "conductivity_over_relaxation_time_by_axis_1e18_per_ohm_m_s": {"best conducting": {"300 K": [0.03, 0.3, 2.9, 21], "600 K": [0.023, 0.23, 2.2, 16], "900 K": [0.017, 0.17, 1.6, 12]}, "second": {"300 K": [0.0096, 0.096, 0.96, 7.8], "600 K": [0.0076, 0.076, 0.75, 6.2], "900 K": [0.0061, 0.061, 0.6, 4.9]}, "third": {"300 K": [0.0087, 0.087, 0.88, 5.7], "600 K": [0.0075, 0.075, 0.72, 4.9], "900 K": [0.0056, 0.056, 0.54, 4.2]}}, "fermi_level_below_the_valence_band_top_eV": {"300 K": [-0.11, -0.05, 0.02, 0.14], "600 K": [-0.29, -0.17, -0.04, 0.12], "900 K": [-0.49, -0.31, -0.12, 0.09]}, "conductivity_mass_in_electron_masses": {"300 K": [1.7, 1.7, 1.8, 2.5], "600 K": [2.2, 2.2, 2.3, 3.1], "900 K": [3.0, 3.0, 3.1, 3.9]}, "seebeck_mass_in_electron_masses": {"300 K": [2.0, 2.0, 2.0, 2.1], "600 K": [1.9, 1.9, 1.9, 1.6], "900 K": [1.8, 1.8, 1.7, 1.5]}, "highest_power_factor_over_relaxation_time_1e10_W_per_m_K2_s": {"300 K": 6.4, "600 K": 12, "900 K": 13}, "doping_at_that_power_factor_per_cm3": {"300 K": 2e+20, "600 K": 3e+20, "900 K": 4e+20}, "seebeck_coefficient_at_that_power_factor_microvolt_per_K": {"300 K": 145, "600 K": 178, "900 K": 189}, "gap_of_these_bands_eV": 2.89}, "ground_state": {"method": "r²SCAN", "program": "dft", "energy_above_hull_meV_per_atom": 0, "magnetic_order": "none"}, "notes_on_the_results": {"notes": ["The bands have a gap of 2.89 eV, against a gap of 3.02 eV without spin–orbit coupling.", "Within 0.3 eV of their top, the valence bands have maxima at the zone-boundary point k = (0.5, 0.5, 0.5) (one valley) and at Γ (one valley, 0.13 eV lower). Here k is in the reciprocal axes of the conventional cell. Valleys with a barrier of under 15 meV between them count as one. Where two bands cross, the interpolation can make the crossing look like a valley.", "The sums count the calculated bands' states within 1.2 eV of the band edges, with BoltzTraP2's limit on the Fermi function's argument (fd._FD_XMAX) set to 60. For the second set, our script finds the mean squared velocity at each energy in bins of 0.005 meV, on up to eight randomly shifted k-meshes.", "BoltzTraP2 interpolated the bands from 722 k-points that symmetry leaves distinct, and misses further points near the edges by about 1 meV. The crystal's lattice planes lie up to 9.7 Å apart, so each k-point near a band edge was put on a line of 12 across the zone, at right angles to those planes. As a check, the sums were repeated with lines of half as many, and with a Fourier series that is smoother from one line to the next, each time with other random shifts. That changes the given tables of Seebeck coefficients and conductivities by 1% or less, with a coefficient's size taken as at least 86 μV/K and at most 500."]}, "run_times": {"this_property": ["r²SCAN+SOC single point with band energies, 4 runs (28 atoms, 24 k-points): from 73 s (bands at 32 k-points) to 2.7 min (bands at 103 k-points) on 16 vCPUs (Intel Xeon), summing to 7.3 min.", "r²SCAN+SOC single point with band energies, 3 runs (28 atoms, 24 k-points): from 2.4 min to 4.3 min (both of those: bands at 158 k-points) on 16 vCPUs (Intel Xeon), summing to 9.1 min.", "BoltzTraP2, band interpolation and Boltzmann transport, 3 runs (28 atoms, 13 bands): from 10 s to 15 s (both of those: 722 irreducible k-points) on 4 vCPUs (AMD EPYC), summing to 36 s.", "BoltzTraP2, band interpolation and search for valleys (28 atoms, 13 bands, 255 irreducible k-points): 3 s on 4 vCPUs (AMD EPYC).", "Together these used 4.4 vCPU-hours."]}}